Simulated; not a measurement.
{"formula": "Y12Cu6Bi", "space_group": "Im-3", "property": "orbital make-up of the electronic states", "method": {"name": "r²SCAN, with Löwdin's projections of the states", "program": "our DFT code", "known_error": "In our tests on 61 crystals, our DFT code and VASP agreed within 0.05 eV on a centre and 1 point on a share nine times in ten, but another choice of orbitals often changes a share by 10 to 60% of itself, and typically moves a centre by 0.1 eV, or by 0.3 for an early metal's d and 0.7 for a metal's p."}, "notes": ["Our DFT code projects the states on free atoms' orbitals, made orthogonal by Löwdin's method, and our own script averages over energy, so counts and shares are approximate.", "A shell's centre is the mean energy of the middle 80% of its filled states, over all its element's atoms, and its marks are the means around their 10% and 90% points. Its count includes its share of the bonds, so a formally empty shell has one too.", "Energies are from the Fermi level, and states are counted down to −12 eV, or −17 for Y 4d, Bi 6s and Bi 6p. A shell may have gaps between its marks, so its centre is a mean and needn't be a level. Weight in a distant band can pull a mark far out, and the centre too.", "Densities of states are of both spins, and are converged to about 5%, except beside narrow peaks and in dips. Those at the Fermi level are averaged over about 0.1 eV, so beside a steep edge they take in its tail.", "The rest of the states lies in shells that aren't named, such as most elements' outer s, or in no orbital, as between the atoms. Most metals' empty p shells aren't projected on, so their neighbours' counts and shares take in part of that weight.", "The d shell of Y is wide enough to take in part of the neighbours' states, so its weight in the filled states and at the Fermi level can be too high.", "These states are calculated without spin–orbit coupling, which would split Bi 6p."], "caution": "The crystal's structure or ground state is in some doubt; see the notes after the results.", "structure": {"cell": {"a": 9.935}, "sites": [["Y", "24g", 0, 0.1893, 0.305], ["Cu", "12e", 0.1212, 0, 0.5], ["Bi", "2a", 0, 0, 0]], "relaxed_in": "r²SCAN", "starting_structure": "a calculated one from the Alexandria database"}, "values": {"filled_shells": {"Y 4d": {"electrons_per_atom": 2.1, "centre_eV": -1.58, "lower_mark_eV": -3.9, "upper_mark_eV": -0.3}, "Cu 3d": {"electrons_per_atom": 9.7, "centre_eV": -3.59, "lower_mark_eV": -4.1, "upper_mark_eV": -3.0}, "Bi 6s": {"electrons_per_atom": 1.7, "centre_eV": -11.54, "lower_mark_eV": -11.6, "upper_mark_eV": -10.5}, "Bi 6p": {"electrons_per_atom": 3.9, "centre_eV": -3.2, "lower_mark_eV": -4.2, "upper_mark_eV": -1.5}}, "states_at_the_fermi_level_per_eV_per_atom": 0.86, "mean_states_per_eV_per_atom_in_ranges_from_the_fermi_level": {"−1.5 to 0 eV": 0.71, "−0.3 to 0 eV": 0.52, "0 to 0.3 eV": 0.91, "0 to 1.5 eV": 1.13}, "shares_at_the_fermi_level_percent": {"Y 4d": 77, "Cu 3d": 4, "Bi 6p": 1, "the rest": 18}, "states_at_the_fermi_level_per_eV_per_atom_of_its_element": {"Y 4d": 1.04, "Cu 3d": 0.12, "Bi 6s": 0.016, "Bi 6p": 0.13}}, "ground_state": {"method": "r²SCAN", "program": "our DFT code", "energy_above_hull_meV_per_atom": 23, "magnetic_order": "ferromagnetic", "kind_of_order_is_decided_in_this_method": false}, "notes_on_the_results": {"notes": ["Within 1.5 eV of the Fermi level the density of states, per eV and atom and averaged over about 0.1 eV, is highest (1.56) at +0.65 eV. Within 1.5 eV of the Fermi level it is lowest (0.34) at −0.25 eV.", "The remaining notes are on the crystal's structure and ground state.", "DFT often gives a metal weak moments that the real one lacks, so this one's may not be real."]}, "run_times": {"this_property": ["Our DFT code, r²SCAN single point with density of states, 2 runs (19 atoms, 10×10×10 k-mesh for the density of states, spin-polarised): 65 s (5×5×5 k-mesh) and 2.4 min (8×8×8 k-mesh) on 16 vCPUs (AMD EPYC)."]}}